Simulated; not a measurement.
{"formula": "HgInPSe", "space_group": "R3m", "property": "band gap under pressure", "method": {"name": "r²SCAN+rVV10, from cells of slightly less and more volume with the shape and atoms relaxed, at 0 K", "program": "dft", "known_error": "In our tests of r²SCAN on nine mostly stiff crystals without moments, the gap's dE/d ln V was on average 1.0 eV from the measured one and its dE/dP 7 meV per GPa, though a soft crystal's error per GPa can be many times that."}, "notes": ["The remaining notes are on the crystal's structure and ground state.", "The ground state's two gaps alone don't show whether spin–orbit coupling has inverted the bands."], "caution": "Some of these results are doubtful; see the notes after them.", "values": {"gap_slope_with_pressure_meV_per_GPa": 39.8, "gap_slope_with_log_volume_eV": -2.45, "least_direct_gap_slope_with_log_volume_eV": -2.45, "hydrostatic_bulk_modulus_GPa": 61.5}, "structure": {"cell": {"a": 4.213, "c": 21.064}, "sites": [["Hg", "3a", 0, 0, 0], ["In", "3a", 0, 0, 0.4868], ["P", "3a", 0, 0, 0.1171], ["Se", "3a", 0, 0, 0.6111]], "relaxed_in": "r²SCAN+rVV10", "starting_structure": "a calculated one, made by putting other elements into a structure from the Materials Project or the Crystallography Open Database and relaxing it with the learned potential PET-OMat"}, "ground_state": {"method": "r²SCAN+rVV10", "program": "dft", "energy_above_hull_meV_per_atom": 29, "band_gap_eV": 0.24, "band_gap_with_spin_orbit_eV": 0.15, "magnetic_order": "none"}, "notes_on_the_results": {"notes": ["With 1% less and more volume (steps of 0.01 in ln V), and the shape and atoms relaxed, the pressure changes by +0.63 and −0.60 GPa, which is a bulk modulus of 61.5 GPa. Each 1% of volume changes a by 0.37% and c by 0.26%.", "The r²SCAN+rVV10 gap changes by +25 meV when squeezed and by −24 meV when stretched, so dE/d ln V is −2.45 eV and dE/dP is 39.8 meV per GPa.", "The gap stays direct, so the least direct gap has nearly the same slope.", "Spin–orbit coupling may invert the bands, and these values, which leave it out, could then be far off.", "The remaining notes are on the crystal's structure and ground state.", "In r²SCAN+rVV10, a gap as narrow as this crystal's is often half the real one, or less."]}, "run_times": {"this_property": ["r²SCAN+rVV10 relaxation in a fixed cell, 5 runs (4 atoms, 392 k-points): from 12 s (1 step) to 18 s (4 steps) on 4 vCPUs (AMD EPYC), summing to 74 s.", "r²SCAN+rVV10 single point with band energies, 3 runs (4 atoms, 242 k-points, bands at 150 k-points): 14 to 16 s each on 4 vCPUs (AMD EPYC), summing to 45 s.", "Together these used 7.9 vCPU-minutes."]}}